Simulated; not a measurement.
{"formula": "GaTa4Te4Se4", "space_group": "F-43m", "property": "electric field gradients and quadrupole couplings", "method": {"name": "r²SCAN+rVV10", "program": "dft", "known_error": "In our tests on 74 crystals, none a known magnet or with a U, 83 quadrupole couplings lay typically 10% from the measured ones, but small ones can be far off, and in four salts with nearly degenerate d orbitals Fe's Mössbauer splittings were mostly 1.6 to 3 times too large."}, "notes": ["The gradients are for atoms at rest. Vzz is the tensor's principal value of largest size. A coupling is the size of eQVzz/h, for the isotope's tabulated quadrupole moment Q (Stone, IAEA, INDC(NDS)-0833, 2021).", "Spin–orbit coupling is left out, which can move the gradients at and beside Ta and Te. In our tests it moved some heavy elements' by next to nothing, and Bi's in Bi₂Se₃ by over half.", "The gradients are those of the magnetic state, whose order, uneven filling of the orbitals or slight distortion can give a site a gradient or an asymmetry that the structure's symmetry forbids. Where it makes a site's atoms differ, the largest is given. An NQR line leaves out the hyperfine field of that order, which would split it."], "caution": "Some of these results are doubtful; see the notes after them.", "structure": {"cell": {"a": 10.897}, "sites": [["Ga", "4a", 0, 0, 0], ["Ta", "16e", 0.4025, 0.4025, 0.4025], ["Te", "16e", 0.136, 0.136, 0.136], ["Se", "16e", 0.6311, 0.6311, 0.6311]], "relaxed_in": "r²SCAN+rVV10", "starting_structure": "a calculated one from the Materials Project"}, "values": {"sites": {"Ga": {"Vzz_1e21_V_per_m2": 0.0}, "Ta": {"Vzz_1e21_V_per_m2": 0.77, "asymmetry": 0.0, "Vzz_axis": "along ⟨111⟩", "isotope": "181Ta", "quadrupole_coupling_size_MHz": 59.2, "highest_NQR_line_MHz": 12.7}, "Te": {"Vzz_1e21_V_per_m2": 22.5, "asymmetry": 0.0}, "Se": {"Vzz_1e21_V_per_m2": 0.1, "asymmetry": 0.0}}}, "ground_state": {"method": "r²SCAN+rVV10", "program": "dft", "energy_above_hull_meV_per_atom": 0, "magnetic_order": "ferromagnetic", "kind_of_order_is_decided_in_this_method": false}, "notes_on_the_results": {"notes": ["Among the atoms of Ta, Vzz lies along 4 different directions.", "By Löwdin's projections, Ta's d orbitals hold 4.01 electrons, and dxy + dx²−y² − (dxz + dyz)/2 − dz² is +0.06, with z along the axis of Vzz. These counts move charge from anions to cations, so they compare only between sites with like neighbours, and to about 0.03 electron. A positive imbalance makes Vzz more positive, but uneven p orbitals, which aren't counted, often outweigh it.", "At Te and Se, a coarser mesh of k-points may change the gradient by up to a quarter, or by 0.04 × 10²¹ V/m² where it is small.", "The remaining notes are on the crystal's structure and ground state.", "The magnetic order is undecided, since no order with opposed spins was tried. DFT often gives a metal weak moments that the real one lacks, so this one's may not be real.", "The ground state's Fermi level lies about 0.3 eV above a gap of about 0.4 eV, with 1 electron between them for every 13 atoms."]}, "run_times": {"this_property": ["r²SCAN+rVV10 single point with electric field gradients, 2 runs (13 atoms, spin-polarised): 30 s (7×7×7 k-mesh) and 51 s (9×9×9 k-mesh) on 16 vCPUs (AMD EPYC).", "r²SCAN+rVV10 single point (13 atoms, 7×7×7 k-mesh, spin-polarised): 40 s on 16 vCPUs (AMD EPYC).", "Together these used 32 vCPU-minutes."]}}